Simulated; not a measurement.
{"formula": "VPO4", "space_group": "Pnma", "property": "a calculation that gave no result", "of": {"calculation": "magnetocrystalline anisotropy", "settings": {"functional": "r2SCAN", "self-consistent": false}}, "method": {"name": "magnetocrystalline anisotropy, for the crystal as relaxed in r²SCAN+U (U = 1 eV on V)", "program": "dft"}, "notes": ["The remaining notes are on the crystal's structure and ground state.", "In our tests on oxides, the gap in r²SCAN with a U missed measured ones by 0.5 eV on average, and was about as often too wide as too narrow.", "r²SCAN+U can choose the wrong magnetic order, or give one to a crystal that really has none."], "structure": {"cell": {"a": 8.679, "b": 6.456, "c": 4.712}, "sites": [["V", "4a", 0, 0, 0], ["P", "4c", 0.1767, 0.25, 0.4763], ["O", "4c", 0.1178, 0.25, 0.7879], ["O", "4c", 0.356, 0.25, 0.445], ["O", "8d", 0.1211, 0.0528, 0.3323]], "relaxed_in": "r²SCAN+U (U = 1 eV on V)", "starting_structure": "a calculated one from the Alexandria database"}, "ground_state": {"method": "r²SCAN+U", "program": "dft", "energy_above_hull_meV_per_atom": 7, "magnetic_order": "antiferromagnetic"}, "notes_on_the_results": {"notes": ["The anisotropy is not settled, since the spins' response to spin–orbit coupling comes out unstable. An unstable response may be the method's fault, or the calculated collinear order may be no minimum.", "The remaining notes are on the crystal's structure and ground state.", "The crystal lies 7 meV per atom above another structure of this formula, a measured one (COD 8103857) in space group Cmcm."]}, "run_times": {"this_calculation": ["r²SCAN single point with force-theorem magnetic anisotropy, stopped by an error, 3 runs (24 atoms, 54 k-points, spin-polarised): 21 to 73 s each on 16 vCPUs, summing to 2.0 min."]}}